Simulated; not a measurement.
{"property": "migration barrier of a dopant or an impurity", "host": "BAs", "host_structure": "zinc-blende", "guest": "K", "defect": "interstitial K", "charge": 1, "unpaired_electrons": 0, "choice_of_charge": "Only this charge was tried. It needn't be the stable one at a given Fermi level.", "definition": "The highest point of the lowest path that was found on which the guest can travel without end in at least one direction, counted from the defect's lowest form (a form is a relaxed local minimum), at a fixed charge and spin. As for diffusion in equilibrium, the path needn't pass through that form, though a guest that starts there has to get out of it first. The guest may take a host atom's site while that atom stays beside it (within 3.3 Å for the lowest form, unless the path has a lower one, and about 4.7 Å on the way, or 0.3 Å more in the larger cell). It leaves out the energy to form the defect, and any trapping at others.", "method": "Plane-wave PAW DFT in our DFT code, on the host's r²SCAN lattice, with the supercell fixed and all atoms free. Forms were relaxed from many starts and joined by climbing-image elastic bands, in r²SCAN at 420 eV, in 64 sites with 2×2×2 k-points. The search then went on from its low forms and hops in 216 sites with one mean-value k-point. In all it took 74 relaxations and 45 bands in r²SCAN. r²SCAN's barrier is from single points on the deciding structures, at 520 eV with 2×2×2 k-points. HSE06's adds to each of those the change from r²SCAN to HSE06 in the 64-site cell, where both relaxed the forms and the bands. HSE06 had no search of its own. The barrier has no spin polarisation. Single points at 420 eV, with the searches' k-points, then tested the lowest form and the highest saddle against r²SCAN's triplet and, if that lay under 2.5 eV above, against a start with opposite spins. Warnings about magnetism can come from those. A charged cell has a uniform background, and no correction, which would nearly cancel in a barrier. There is no zero-point, thermal, spin–orbit or added dispersion term.", "known_errors": "Against measured barriers of interstitials, r²SCAN missed 13 in covalent semiconductors, mostly silicon, by 0.11 eV on average (at worst 0.75 too low); 5 of H, Li and He in TiO₂, SnO₂ and In₂O₃ by 0.42 eV on average (at worst 1.15 too low); and 10 loosely measured ones, most in nitrides, by 0.43 eV on average (at worst 1.15 too low). HSE06 did about as well. None was of a halogen or in HfO₂, ZrO₂ or Al₂O₃, and a measured barrier can include trapping or be along a harder direction. The search can miss a lower form or path. A second one, with other random starts and twice the effort, moved 3 of 97 barriers by over 0.1 eV. VASP, on the same structures, came within 0.02 eV of 18 r²SCAN barriers of closed-shell defects in hosts with a gap, on average, and 0.11 at worst.", "migration_barrier_eV": {"r2SCAN": 1.27, "HSE06": 1.36}, "r2SCAN_barrier_is_for_travel": "in all three dimensions", "directions": {"about": "These are r²SCAN's as relaxed, and those by extent count from form A. Directions and planes are in the conventional cell, and stand for their equivalents, which together may span more dimensions than one path does. All but the lowest had a lighter search, and so are upper bounds.", "r2SCAN_barriers_by_extent_of_travel_eV": {"in all three dimensions": 1.28}}, "path": {"about": "Structures and energies here are r²SCAN's as relaxed, before the final single points, and energies count from form A. A letter stands for all of a form's copies by symmetry, and a hop may be taken either way. Up to five of the lowest forms are listed, with those on the path. Other atoms than those named may lie well off their sites.", "forms": {"A": {"r2SCAN_energy_eV": 0.0, "is": "K between the sites. Nearest to the guest are 4 B at 2.28 Å and 6 As at 2.58 Å."}, "B": {"r2SCAN_energy_eV": 0.01, "is": "K between the sites, with a displaced B atom 2.4 Å from it. Nearest to the guest are 1 B at 2.39 Å, 2 As at 2.53 to 2.56 Å, 5 B at 2.77 to 2.91 Å and 2 As at 2.97 to 2.98 Å."}, "C": {"r2SCAN_energy_eV": 0.79, "is": "K between the sites. Nearest to the guest are 4 As at 2.37 to 2.38 Å and 6 B at 2.54 Å."}, "D": {"r2SCAN_energy_eV": 0.93, "is": "K between the sites. Nearest to the guest are 1 B at 2.18 Å, 1 As at 2.45 Å, 1 B at 2.46 Å and 2 As at 2.69 Å."}}, "hops": [{"hop": 1, "between": ["D", "A"], "largest_moves": "K by 1.3 Å and As by 1.2 Å", "r2SCAN_energies_along_it_eV": [0.93, 1.04, 1.28, 0.6, 0.0], "is_the_highest": true}, {"hop": 2, "between": ["D", "D"], "largest_moves": "K by 1.2 Å", "r2SCAN_energies_along_it_eV": [0.93, 0.98, 0.99, 0.98, 0.93]}], "a_sequence_of_hops_that_repeats": [1, 2, 1], "at_the_highest_saddle": "Nearest to the guest are 4 B at 2.28 to 2.46 Å and 5 As at 2.49 to 2.70 Å."}, "r2SCAN_as_relaxed_by_sites_in_the_supercell_eV": {"64": 1.34, "216": 1.28, "64, for the larger cell's form and saddle": 1.34}, "structures": {"about": "The cells are the host's r²SCAN ones. The atoms are those within 4.5 Å of the guest, in Å from it, as r²SCAN relaxed them. The saddle needn't lie beside the lowest form.", "space_group": "F-43m (216)", "conventional_cell_ang": [[4.784, 0.0, 0.0], [0.0, 4.784, 0.0], [0.0, 0.0, 4.784]], "supercell_ang": [[0.0, -14.351, 0.0], [-14.351, 0.0, 0.0], [0.0, 0.0, -14.351]], "lowest_form": ["K 0.00 0.00 0.00", "B 1.32 1.32 1.32", "B -1.32 -1.32 1.32", "B 1.32 -1.32 -1.32", "B -1.32 1.32 -1.32", "As -2.58 0.00 0.00", "As 0.00 0.00 -2.58", "As 0.00 2.58 0.00", "As 0.00 -2.58 0.00", "As 0.00 0.00 2.58", "As 2.58 0.00 0.00", "B -3.65 -1.22 -1.22", "B -1.22 -3.65 -1.22", "B -3.65 1.22 1.22", "B -1.22 -1.22 -3.65", "B -1.22 1.22 3.65", "B 3.65 1.22 -1.22", "B -1.22 3.65 1.22", "B 1.22 3.65 -1.22", "B 1.22 1.22 -3.65", "B 1.22 -1.22 3.65", "B 1.22 -3.65 1.22", "B 3.65 -1.22 1.22", "As -2.39 -2.39 -2.39", "As -2.39 2.39 2.39", "As 2.39 2.39 -2.39", "As 2.40 -2.40 2.40", "As -2.46 -2.47 2.47", "As 2.47 2.47 2.47", "As 2.47 -2.47 -2.47", "As -2.47 2.47 -2.47"], "highest_saddle": ["K 0.00 0.00 0.00", "B -1.60 -0.31 1.59", "B 1.53 -0.90 -1.54", "B 1.39 1.71 1.09", "B -1.09 1.71 -1.40", "As 0.46 -2.41 -0.47", "As 0.11 0.60 2.51", "As -2.51 0.60 -0.11", "As 2.66 0.43 -0.20", "As 0.19 0.43 -2.66", "As 0.16 2.90 -0.17", "B 1.48 -3.27 1.01", "B -1.02 -3.28 -1.48", "As -2.25 -2.02 2.25", "B 1.35 -0.76 3.45", "B -3.46 -0.76 -1.36", "As 2.55 -1.95 2.20", "As -2.20 -1.95 -2.55", "B 3.79 -0.77 1.03", "B -1.03 -0.77 -3.79", "B -1.09 1.79 3.58", "B -3.58 1.79 1.09", "As 2.68 -2.02 -2.69", "As -2.26 2.90 2.26", "B -1.04 4.07 1.04", "B 3.79 1.65 -1.39", "B 1.38 1.65 -3.79", "As 2.59 2.88 2.25", "As -2.26 2.88 -2.59", "B 1.37 4.05 -1.38"]}, "warnings_in_any_run_including_those_set_aside": {"cutoff_below_recommended": "The cutoff of 420 eV is below the recommended 500 eV.", "neb_end_point": "The last end point is at least 0.983 eV higher than another geometry on the same side of the energy maximum, so the barrier from this end point is underestimated.", "lost_moment": "An atom or the cell lost its initial magnetic moment."}, "run_times": ["a first look at one charge, with several r²SCAN relaxations side by side, in our DFT code (65 atoms): 214 s on 16 vCPUs (AMD EPYC).", "a stretch of the search, which is many r²SCAN relaxations and elastic bands, in our DFT code, 3 runs (65 to 217 atoms): 1,656 to 6,141 s each on 16 vCPUs (AMD EPYC).", "r²SCAN single point, in our DFT code, 2 runs (65 atoms): 37 to 38 s each on 16 vCPUs (AMD EPYC).", "r²SCAN single point, at the higher cutoff and on the finer mesh, in our DFT code, 3 runs (217 atoms): 228 to 267 s each on 16 vCPUs (AMD EPYC).", "relaxations in r²SCAN and then in HSE06, in our DFT code, 2 runs (65 atoms): 115 to 125 s each on 16 vCPUs (AMD EPYC).", "elastic bands in r²SCAN and then in HSE06, with their ends' relaxations, in our DFT code (65 atoms): 570 s on 16 vCPUs (AMD EPYC).", "HSE06 single point, in our DFT code (65 atoms): 94 s on 16 vCPUs (AMD EPYC).", "r²SCAN single points that test a closed shell against spin-polarised states, in our DFT code (217 atoms): 481 s on 16 vCPUs (AMD EPYC).", "r²SCAN and HSE06 single points that test a closed shell against spin-polarised states, in our DFT code, 2 runs (65 atoms): 595 to 645 s each on 16 vCPUs (AMD EPYC)."]}